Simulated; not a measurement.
{"fragment": "N2H4", "formula": "H4N2", "covered_by": "CH2CHCHCH2*, 2 in the cell, or 1.8 a nm²", "face": "Mo(110)", "about": "Part of a network of reactions for the thermal atomic layer deposition of Mo on itself. The slab was cut from the crystal at rev-vdW-DF2's lattice (a = 3.149 Å), and is 6.7 Å thick, with its lowest 50% of atoms held. In rev-vdW-DF2's tests of this slab with Cl, CO and an adatom, a finer k-mesh than the energies' moved an energy of adsorption by up to 0.03 eV (1.5%), a wider cell (where the site was the same) by 0.02 eV (0.8%), and more held layers by 0.02 eV (0.9%), where the percentages are of those energies' mean size. ", "method": "Plane-wave PAW DFT in our DFT code. rev-vdW-DF2 made the structures and vibrations, from starts that learned potentials proposed, and r²SCAN+rVV10, optB88-vdW and RPBE are single points on those structures. optB88-vdW is close kin to rev-vdW-DF2, so their agreement shows little. RPBE has no dispersion, so it binds large fragments too weakly, to the slab and to each other. A star marks what is adsorbed. Energies are electronic, with no zero-point energy unless they say so. PET-MAD ran with D3 dispersion. The slab is Mo64, with its lowest 32 atoms held, in a cell of 1.12 nm² by 22.5 Å, with a dipole correction. Its k-mesh is 2×2 shifted for structures and 3×3 for energies, which are extrapolated from a Gaussian smearing of 0.2 eV. Each energy had a search for lower electronic states. rev-vdW-DF2's also tested for a magnet, and the other methods have spin only where it found one. In a bond or a structure the slab's atoms are marked (s) and the layer's (l), and z is from the slab's highest atom under the layer alone. Atoms count as bonded within 1.22 times the sum of their covalent radii plus 0.1 Å, and hollows of different stacking aren't told apart. Wavenumbers are with the slab held still, so by the reduced mass the stretch of a bond to one of its atoms is too low, by up to about half where that atom is much the lighter. The layer is held still too, so the stretch of a heavy atom's bond to one of its light atoms can be several times too low. The layer's copies are spectators, and whatever the equation names is added to them. Every structure has that same count, which stay whole on the slab but are arranged anew, and its energy is taken against the layer alone, as its own search arranged it, which needn't be the lowest way. What is added can squeeze the spectators into the rest of a small cell, which can cost more than on a wide face at this coverage. Only a metal atom that is added, bare or in a complex, may bond to spectators, and not if one of its ligands is their like. Any other bond to one counts as another species, and so as another step. Whether such a layer would form, or last at a process's temperature, isn't tested here.", "the_layer_alone_in_rev-vdW-DF2": {"copies_by_their_bonds": {"C to 2 Mo (×4); H to 1 Mo": 1, "C to 1 Mo; C to 2 Mo (×2); C to 3 Mo; H to 1 Mo (×2)": 1}}, "known_errors": ["Against 9 binding energies of H, O and small molecules on Ru, Rh and Ir, derived from measurements, the mean absolute error was 0.33 eV (29% of the mean size) in rev-vdW-DF2, 0.49 (43%) in r²SCAN+rVV10, 0.33 (29%) in optB88-vdW and 0.29 (25%) in RPBE. In rev-vdW-DF2, all of them were too strong. RPBE's error is mostly that of NH₃ and two alkanes, which it binds too weakly or not at all. In rev-vdW-DF2, 7 differences between them of over 0.2 eV (0.61 on average) were 25% off, and 100% had the right sign. So rev-vdW-DF2 missed our pass mark (0.2 eV and 25%, with differences under 50% off and 85% right in sign). Trends between faces are barely tested. No measured case had a halogen, a precursor or a large ligand, or was on Mo or a compound.", "That check is of clean faces. Among spectators only two values were checked, water's binding among O on Ru and CO's barrier to burning among O on Rh (with 0.44 of a layer, against the measured 0.5), and the mean absolute error was 0.18 eV (20% of the mean size) in rev-vdW-DF2, 0.33 (37%) in r²SCAN+rVV10, 0.18 (21%) in optB88-vdW and 0.27 (30%) in RPBE. These are too few for a pass.", "A lower arrangement may exist. A fragment that is no step's reactant has seldom had such a start.", "Of 161 random states and tops on covered faces, a search twice as long from another seed found one lower by over 0.1 eV for 29 (18%), by 1.12 eV at most, and only a higher one for 25. It found one for 1 of the 2 that had none.", "In 14 random cases with no spin in the narrower cells, VASP's r²SCAN+rVV10 gave the saddles' heights over their two ends within 0.008 eV of this program's on average (1.0% of their mean size), and 0.04 eV at worst."], "search": "The learned potential PET-MAD relaxed 72 starts, and then 32 changes to the lowest. Another learned potential relaxed the lowest again. DFT relaxed 5 of the proposed structures.", "reaction": "N2H4(g) → N2H4*", "its_energy_eV": {"covered": {"rev-vdW-DF2": -1.4, "r²SCAN+rVV10": -1.5, "optB88-vdW": -1.38, "RPBE": -0.47, "range": "1.03 eV, 87% of their mean size (0.12 eV without RPBE)", "signs": "agree"}, "clean": {"rev-vdW-DF2": -1.73, "r²SCAN+rVV10": -1.88, "optB88-vdW": -1.71, "RPBE": -0.91}}, "rise_from_the_clean_face_eV": {"rev-vdW-DF2": 0.34, "r²SCAN+rVV10": 0.38, "optB88-vdW": 0.33, "RPBE": 0.45, "range": "0.12 eV, 32% of their mean size (0.05 eV without RPBE)", "signs": "agree"}, "in_rev-vdW-DF2": {"bonded": "N to 1 Mo (×2)", "bonded_on_the_clean_face": "N to 1 Mo (×2)", "bonds_to_the_slab_Å": {"N1–Mo(s)": [2.31], "N4–Mo(s)": [2.3]}, "own_bonds_Å": {"N1–H2": 1.03, "N1–H3": 1.04, "N1–N4": 1.46, "N4–H5": 1.03, "N4–H6": 1.03}, "bader_charge_e": -0.01, "bader_charges_e": {"N1": -0.73, "H2": 0.36, "H3": 0.36, "N4": -0.73, "H5": 0.37, "H6": 0.36}, "work_function_eV": {"the_layer_alone": 3.87, "with_it": 3.13}, "wavenumbers_cm-1": "127 156 163 288 349 432 471 887 1008 1042 1148 1312 1515 1526 3157 3234 3282 3329", "to_the_nearest_spectators_Å": ["H5–H(l) 2.26", "H2–H(l) 2.59"], "structure_Å": "N1 0.00 0.00 2.11; H2 0.60 -0.33 2.89; H3 -0.95 -0.40 2.23; N4 -0.15 1.45 2.14; H5 0.76 1.86 2.41; H6 -0.87 1.74 2.81; Mo(s) 0.51 -0.53 -0.07; Mo(s) -0.45 2.05 -0.06; H(l) 2.99 1.88 2.05; H(l) 1.50 -2.75 2.86"}, "run_times": ["a search for a fragment's layers with the learned potential PET-MAD (114 atoms): 840 s on 16 vCPUs (AMD EPYC).", "anneals by molecular dynamics, and relaxations with a learned potential, and not DFT (84 atoms): 120 s on one shared H100.", "relaxations with a learned potential, and not DFT, 2 runs (84 to 90 atoms): 1 to 2 s each on one shared H100.", "rev-vdW-DF2 relaxation of a slab in our DFT code, 9 runs (84 to 90 atoms): 68 to 121 s each on 16 vCPUs (AMD EPYC, Intel Xeon).", "rev-vdW-DF2 single point on a slab in our DFT code, with a search for lower electronic states, 4 runs (84 to 90 atoms): 33 to 402 s each on 16 vCPUs (AMD EPYC, Intel Xeon).", "a search for a fragment's poses with the learned potential PET-MAD (70 atoms): 176 s on 16 vCPUs (AMD EPYC).", "a search for a fragment's poses among spectators with the learned potential PET-MAD (90 atoms): 425 s on 16 vCPUs (Intel Xeon).", "r²SCAN+rVV10 single point on a slab in our DFT code, with a search for lower electronic states, 2 runs (84 to 90 atoms): 206 to 587 s each on 16 vCPUs (AMD EPYC, Intel Xeon).", "optB88-vdW single point on a slab in our DFT code, with a search for lower electronic states, 2 runs (84 to 90 atoms): 70 to 74 s each on 16 vCPUs (AMD EPYC, Intel Xeon).", "RPBE single point on a slab in our DFT code, with a search for lower electronic states, 2 runs (84 to 90 atoms): 48 to 57 s each on 16 vCPUs (AMD EPYC).", "rev-vdW-DF2 force constants of an adsorbate by finite differences in our DFT code (90 atoms): 439 s on 16 vCPUs (AMD EPYC)."]}